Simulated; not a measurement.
{"formula": "Sr3CaBi2", "space_group": "Ibam", "property": "altermagnetism and spin splitting", "method": {"name": "r²SCAN+rVV10", "program": "dft", "known_error": "Its classing of a given order agreed with a second analysis for all 137 antiferromagnets in our tests, so it is as sure as the calculated order and structure."}, "notes": ["These values belong to the calculated collinear order, which may well not be the real one, and another order would have others.", "The values leave out spin–orbit coupling.", "The remaining notes are on the crystal's structure and ground state.", "The ground state's band edges weren't searched for again with spin–orbit coupling, so its gap with that may be too wide. The ground state's two gaps alone don't show whether spin–orbit coupling has inverted the bands.", "Without spin–orbit coupling, the gap in r²SCAN+rVV10 of a compound of Pb, Bi or Po can be far wider than the real one, as it is in PbTe and Bi₂Te₃.", "r²SCAN+rVV10 can choose the wrong magnetic order, or give one to a crystal that really has none."], "values": {"is_altermagnet": false, "largest_spin_moment_within_a_sphere_μB": 0.24}, "structure": {"cell": {"a": 7.004, "b": 18.136, "c": 6.989}, "sites": [["Sr", "4a", 0, 0, 0.25], ["Sr", "8j", 0.2461, 0.3233, 0], ["Ca", "4b", 0.5, 0, 0.25], ["Bi", "8j", 0.2452, 0.6332, 0]], "relaxed_in": "r²SCAN+rVV10", "starting_structure": "a calculated one from the Alexandria database"}, "ground_state": {"method": "r²SCAN+rVV10", "program": "dft", "energy_above_hull_meV_per_atom": 66, "magnetic_order": "antiferromagnetic"}, "notes_on_the_results": {"notes": ["In the calculated order, spins are parallel out to 7.83 Å, and opposed in all of the Ca–Sr1 pairs at 9.07 Å and in all at 9.72 Å. An element's sites are numbered as they come in the structure. The real crystal's pattern can be another.", "It isn't an altermagnet, since a translation takes one spin's atoms to the other's, which makes the two spins' bands the same at every k-point. None of the orders that were searched is one."]}}